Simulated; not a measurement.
{"formula": "RuO2", "space_group": "P4_2/mnm", "property": "relaxed structure and ground state", "method": {"name": "LDA", "program": "dft", "in_general": "The crystal is relaxed with density functional theory in a plane-wave PAW code, using LDA, the local density approximation, with spin. DFT starts from a learned potential's guess (PET-MAD or PET-OMat) where that lies near the starting structure, and from the starting structure too where the guess goes far. A few collinear magnetic orders are tried wherever a moment survives, and the relaxation keeps the starting symmetry unless such an order lowers it. All this is at 0 K, for perfectly ordered crystals, without zero-point energy, spin–orbit coupling, a Hubbard U or long-range dispersion forces.", "caveats": ["Its PAW files were made for PBE, and in tests two programs' LDA formation energies typically differed by 0.01 eV per atom, and by 0.02 in oxides."]}, "structure": {"cell": {"a": 4.425, "c": 3.075}, "sites": [["Ru", "2a", 0, 0, 0], ["O", "4f", 0.3064, 0.3064, 0]], "relaxed_in": "LDA", "starting_structure": "a measured one from the Crystallography Open Database", "before_relaxation": {"space_group": "P4_2/mnm", "cell": {"a": 4.492, "c": 3.107}, "sites": [["Ru", "2a", 0, 0, 0], ["O", "4f", 0.3058, 0.3058, 0]]}}, "values": {"volume_Å3_per_atom": 10.03, "density_g_per_cm3": 7.34, "formation_energy_eV_per_atom": -1.387, "band_gap_eV": 0.0, "magnetic_order": "none"}, "measured": ["Measured at an unlisted temperature: a = 4.492 Å and c = 3.107 Å (Baur and Khan, Acta Crystallographica B, 1971; COD 9007541). The relaxed volume is 4.0% smaller. In the measured cell, the relaxed fractional coordinates put every atom within 0.01 Å of its measured place."], "notes_on_the_results": {"notes": ["Relaxed RuO₂: space group P4_2/mnm, 6 atoms in the primitive cell, 10.03 Å³ per atom, 7.34 g/cm³", "Neighbours: Ru has 6 O (2 at 1.92 and 4 at 1.96 Å) [RuO₆ octahedron, angles 76 to 104°]. O has 3 Ru (1 at 1.92 and 2 at 1.96 Å). The shortest Ru–Ru distance is 3.07 Å.", "Formation energy: −1.387 eV per atom, from hcp Ru (space group P6_3/mmc) and O₂ molecules.", "Magnetism: no moments. No lower state came from starting with parallel or opposed spins.", "Band gap (LDA): none, so it is a metal. The density of states at the Fermi level, averaged over about 0.1 eV, is 0.56 per eV per atom."]}, "run_times": {"this_calculation": ["LDA single point, 13 runs: from 1 s (6 atoms, 300 k-points, light settings) to 27 s (12 atoms, 150 k-points, spin-polarised, light settings) on 4 vCPUs, summing to 99 s.", "LDA relaxation (6 atoms, 576 k-points, 5 steps): 15 s on 4 vCPUs (Intel Xeon).", "LDA single point with band energies (6 atoms, 784 k-points, bands at 328 k-points): 10 s on 4 vCPUs (Intel Xeon).", "Together these used 8.3 vCPU-minutes."]}}